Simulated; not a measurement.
{"formula": "Rb2Pd3Se4", "space_group": "Fddd", "property": "Bader charges", "method": {"name": "r²SCAN+rVV10, with Bader's analysis of the density", "program": "our DFT code", "known_error": "In our tests on over 100 crystals, our DFT code's and VASP's mean charges of an element differed by 0.01 e in the median, and by about 0.3 e at most, in perchlorates, where our DFT code's match a calculation with all the electrons."}, "notes": ["A Bader charge is not an oxidation state: in a salt it's usually smaller, and in an alloy it also counts how the atoms share the space.", "Our own script averages the atoms' charges, and gives any maximum of the density on a bond between two like atoms of a non-metal or metalloid to those atoms."], "caution": "The crystal's structure or ground state is in some doubt; see the notes after the results.", "values": {"mean_charges_e": {"Rb": 0.81, "Pd": 0.09, "Se": -0.47}, "mean_basin_volumes_Å3": {"Rb": 27.8, "Pd": 20.3, "Se": 29.9}}, "structure": {"origin_choice": 2, "cell": {"a": 6.36, "b": 11.051, "c": 26.861}, "sites": [["Rb", "16g", 0.125, 0.125, 0.5502], ["Pd", "8a", 0.125, 0.125, 0.125], ["Pd", "16g", 0.125, 0.125, 0.3746], ["Se", "32h", 0.1217, 0.2914, 0.0637]], "relaxed_in": "r²SCAN+rVV10", "starting_structure": "a calculated one from the Materials Project"}, "ground_state": {"method": "r²SCAN+rVV10", "program": "our DFT code", "energy_above_hull_meV_per_atom": 0, "magnetic_order": "none"}, "notes_on_the_results": {"notes": ["The remaining notes are on the crystal's structure and ground state.", "At its size, the gap in r²SCAN+rVV10 is typically 20 to 40% too narrow, by our tests, and can be under half the real one."]}, "run_times": {"this_property": ["Our DFT code, r²SCAN+rVV10 single point with Bader charges (18 atoms, 96 k-points): 24 s on 16 vCPUs (AMD EPYC)."]}}